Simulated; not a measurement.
{"formula": "RuP2", "space_group": "Pnnm", "property": "the band gap in the modified Becke–Johnson potential, a semilocal stand-in for a hybrid", "method": {"name": "the mBJ potential, starting from the crystal as relaxed in r²SCAN", "program": "VASP 6.6.1", "run_in": "mBJ", "in_general": "Tran and Blaha's potential (2009) is made for gaps. It is self-consistent on the ground state's structure and magnetic order, without spin–orbit coupling. In our tests against measured gaps, it erred by 0.2 eV without bias for 29 common s–p semiconductors, where r²SCAN was 0.55 too low. mBJ averaged 0.7 too low for wide-gap insulators, 0.4 for empty d shells and 1.3 for copper(I). Open d shells can be far off. VASP gives the potential and its levels, and our own scripts find the band edges.", "caveats": ["The authors of mBJ fitted its two parameters to the measured band gaps of 23 solids, and this crystal may have been among them."]}, "structure": {"cell": {"a": 5.116, "b": 5.902, "c": 2.896}, "sites": [["Ru", "2a", 0, 0, 0], ["P", "4g", 0.1628, 0.3736, 0]], "relaxed_in": "r²SCAN", "starting_structure": "a measured one from the Crystallography Open Database"}, "values": {"band_gap_in_mBJ_in_eV": 0.64, "excess_of_the_least_direct_gap_over_the_band_gap_in_mBJ_in_eV": 0.57}, "notes_on_the_results": {"notes": ["Band gap in mBJ, by VASP, on the structure that r²SCAN gave: 0.64 eV, indirect, from the zone-boundary point k = (0, 0.5, 0.5) to a point near k = (0, 0, 0.23). The least direct gap is 1.21 eV, at a point near k = (0, 0.26, 0.25). Here k is in the reciprocal axes of the conventional cell.", "The potential's strength c, which follows from the cell's mean of |∇ρ|/ρ, is 1.16. Becke and Johnson's own potential has c = 1.", "Band gap in r²SCAN itself, by our DFT code in the ground state: 0.62 eV, indirect, from a point near k = (0.49, 0.5, 0.14) to a point near k = (0, 0, 0.22)."]}, "run_times": {"this_calculation": ["VASP, mBJ ground state and band-edge search (6 atoms, 216 k-points): 3.0 min on 16 vCPUs (AMD EPYC)."]}}